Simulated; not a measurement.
{"formula": "ThNF", "space_group": "R-3m", "property": "point defect", "of": {"defect": "S on N's site"}, "method": {"name": "HSE06 supercell at one k-point, with the atoms held where r²SCAN left them after a search in PBEsol, and corrected for its size", "program": "VASP 6.6.1, with our DFT code for the band gap and the permittivities, and pydefect 0.10.1 for the correction"}, "notes": ["Charges from +1 to −1 were calculated, in a supercell of 66 atoms whose images lie 10.6 Å apart. There, at one mean-value k-point, away from Γ, VASP relaxed ten defect structures with PBEsol, and then, with r²SCAN, the best at each charge that the defect held. A relaxation stops, often at its first step in the second functional, once it is predicted to gain under 4 meV more in the first or 8 meV in the second, and that gain is counted. One that runs out of steps may have up to 50 meV left. The size correction (after Kumagai and Oba) uses a static permittivity of 16 to 20 by axis.", "Only the nearest neighbours are listed, so longer bonds may be left out.", "The remaining notes are on the crystal's structure and ground state.", "The gap in r²SCAN is typically 20 to 30% too narrow, by our tests."], "caution": "Some of these results are doubtful; see the notes after them.", "values": {"host_band_gap_eV": 3.29, "stable_charges": null, "transition_levels": null}, "structure": {"cell": {"a": 4.008, "c": 20.323}, "sites": [["Th", "6c", 0, 0, 0.2387], ["N", "6c", 0, 0, 0.1223], ["F", "6c", 0, 0, 0.3681]], "relaxed_in": "r²SCAN", "starting_structure": "a calculated one from the Materials Project"}, "ground_state": {"method": "r²SCAN", "program": "our DFT code", "energy_above_hull_meV_per_atom": 0, "magnetic_order": "none"}, "notes_on_the_results": {"notes": ["VASP then ran HSE06 on two of the defect's structures and on the perfect cell, with the atoms held. Those are the states that were stable in r²SCAN or might become so, and the hybrid hasn't tested any other charge. The valence-band top is the perfect cell's highest level, moved by r²SCAN's step from its k-point to the true top, and the gap of 3.3 eV is HSE06's by our DFT code. These values leave out spin–orbit coupling, which narrows the ground state's gap by 0.02 eV.", "A charge of −1 isn't counted, since its last carriers are probably the band's own, which only so small a cell holds near the defect.", "As the Fermi level rises through the gap, the defect's charge seems to go from +1 to −1. (+1/−1) isn't settled: at a charge of 0, the search for a trapped electron found only one that has at most a quarter of its orbital on any one atom, and whose depth this method can't give. Such a carrier can still be a small polaron that one atom shares with its neighbours. By r²SCAN or r²SCAN+rVV10, with the self-interaction taken out, most that we examined had over two thirds of their orbital on seven atoms. Whatever that state's energy, the charges +1 and −1 cross 2.77 eV above the valence-band top and 0.52 eV below the conduction-band bottom, so the donor level is at least that deep. The charge of −1 may not be stable at all, since the state at a charge of 0 may lie lower.", "Counting from the valence-band top, the study from r²SCAN's energies, in the same gap, has (+1/−1) unsettled at 3.02 eV. Not all of that study's levels are settled.", "At a charge of +1, it has 4 Th at 2.63 to 2.73 Å, 3 F at 2.90 Å and 3 N at 3.08 Å, where N had 4 Th at 2.38 Å, 3 F at 2.92 Å and 3 N at 2.93 Å, and lies 0.3 Å off the site. At a charge of −1, it has 4 Th at 2.64 to 2.76 Å, 3 F at 2.88 to 2.93 Å and 3 N at 3.03 to 3.12 Å, where N had 4 Th at 2.38 Å, 3 F at 2.92 Å and 3 N at 2.93 Å, and lies 0.3 Å off the site.", "Much of the conduction-band bottom lies on Th, whose 5f levels r²SCAN misplaces, so the defect's levels are less sure than usual. At a charge of −1 the extra electrons spread widely from each of the search's usual starting structures that settled in PBEsol, whose conduction band lies too low. So four distorted starting structures were relaxed again at a k-point where that band lies 0.19 eV higher. None gave a settled structure with those electrons localised in the gap. A DX centre isn't ruled out.", "HSE06 often makes so wide a gap too narrow, by a few tenths of an eV or, in the widest, by over 2 eV, so levels may lie further from one edge or both than is given, and one just inside the true gap may be missed."], "on_the_method": {"known_error": "Twenty donors' levels were 0.13 eV from measured ones on average, but the eight deeper than 0.1 eV were 0.3 off and the worst 1.2."}}, "run_times": {"this_property": ["Our DFT code, r²SCAN single point (6 atoms, 108 k-points): 3 s on 4 vCPUs (AMD EPYC).", "Our DFT code, HSE06 single point with band energies (6 atoms, 108 k-points, bands at 1 k-point): 15 s on 16 vCPUs (Intel Xeon).", "Our DFT code, r²SCAN single point with band energies (6 atoms, 196 k-points, bands at 4 k-points): 8 s on 4 vCPUs (Intel Xeon).", "Our DFT code, r²SCAN DFPT Γ-point phonons, permittivity and Born charges with their ground state (6 atoms, 196 k-points, further k-points of its own for the field's response): 20 s on 16 vCPUs (Intel Xeon).", "pydefect, finite-size charge corrections, 16 runs: 2 to 3 s each on 4 vCPUs, summing to 38 s.", "Its runs, timed or not, include those on the perfect crystal, and the semilocal search for the defect's structures."]}}